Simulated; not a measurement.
{"formula": "CsMgScBr6", "space_group": "P312", "property": "refractive index and optical absorption", "method": {"name": "r²SCAN+rVV10 by independent particles, moved to HSE06's gap, without excitons, local fields, phonons or spin–orbit coupling", "program": "dft", "known_error": "In our tests on 54 crystals with direct gaps over 1.2 eV, it missed the refractive index measured below the gap by 3% on average, while Abbe numbers were about a quarter too high, and absorption near the edge was often only half the measured."}, "notes": ["The onsets rest on HSE06's gap, which is too narrow in such halides, and leave out excitons, which lower a real edge and so take back part of that error. In our tests on five, that gap lay from 1.5 eV under the measured edge of absorption to 0.3 above it.", "The remaining notes are on the crystal's structure and ground state.", "The gap of a halide in r²SCAN+rVV10 is typically 25 to 35% too narrow, by our tests."], "caution": "Some of these results are doubtful; see the notes after them.", "values": {"refractive_index_at_long_wavelengths": 1.74, "electronic_permittivity": 3.03, "refractive_index_at_589_nm": 1.78, "refractive_index_at_589_nm_by_polarisation": {"across c": 1.78, "along c": 1.77}, "birefringence_at_long_wavelengths": 0.009, "birefringence_at_589_nm": 0.013, "abbe_number": 27, "onset_of_direct_absorption_at_1_per_μm_eV": 4.73, "onset_above_band_gap_eV": 0.01, "onset_of_direct_absorption_at_10_per_μm_eV": 4.81, "direct_absorption_at_589_nm_per_μm": 0, "efficiency_of_an_ideal_solar_cell_0.5_μm_thick_by_direct_absorption_percent": 0.0}, "structure": {"cell": {"a": 6.835, "c": 8.131}, "sites": [["Cs", "1a", 0, 0, 0], ["Mg", "1d", "1/3", "2/3", 0.5], ["Sc", "1f", "2/3", "1/3", 0.5], ["Br", "6l", 0.3668, 0.0017, 0.6878]], "relaxed_in": "r²SCAN+rVV10", "starting_structure": "a calculated one from the Alexandria database"}, "ground_state": {"method": "r²SCAN+rVV10", "program": "dft", "energy_above_hull_meV_per_atom": 48, "magnetic_order": "none"}, "notes_on_the_results": {"notes": ["Every transition is moved up by 0.98 eV, which makes the least direct gap 4.73 eV, as in HSE06. That is also its band gap.", "The transition across r²SCAN+rVV10's least direct gap, at Γ, is weak: its Kane energy 2|p|²/m is 0.47 eV, as a mean over polarisations (0.70 across c and 0.00 along c). That is summed over the 2 transitions within about 0.03 eV of the lowest. The first transition at that point whose mean Kane energy is 1 eV or more lies 0.20 eV higher. But absorption is strong just above that gap, so the transition across the least direct gap doesn't describe the edge.", "Some polarisation reaches 1 per μm at 4.73 eV, and at 4.82 eV all of them do, a spread of 0.09 eV. By axis, it is first reached at 4.73 eV across c and 4.82 eV along c.", "Up to 12 eV, the mean ε₂, smoothed by 0.1 eV, has 5 peaks, of which the lowest in energy and the most prominent are 2.6 at 5.3 eV, 2.4 at 6.7 eV, 2.2 at 7.4 eV and 3.8 at 10.0 eV.", "Spin–orbit coupling, which is left out, narrows the least direct gap by 0.19 eV, and may move the onsets by as much."]}, "run_times": {"this_property": ["HSE06 single point with band energies (9 atoms, 3×3×3 k-mesh, bands at 4 k-points): 13 s on 16 vCPUs (AMD EPYC).", "r²SCAN+rVV10 single point with independent-particle optics (9 atoms, 4×4×4 k-mesh, 97 bands, k·p interpolation between the k-points): 47 s on 4 vCPUs (Intel Xeon).", "r²SCAN+rVV10 single point with independent-particle optics (9 atoms, 4×4×4 k-mesh, 1 k-point for the optics, 32 empty bands): 38 s on 4 vCPUs (Intel Xeon).", "Together these used 9.1 vCPU-minutes."]}}